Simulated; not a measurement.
{"formula": "Pb2ZrTiO6", "space_group": "R3m", "property": "Pockels effect", "method": {"name": "r²SCAN perturbation theory for χ⁽²⁾, the Raman tensors, the Born charges and the vibrations at Γ, in a clamped cell at 0 K and at low optical frequency", "program": "The DFT code, with our own scripts for combining those by Veithen, Gonze and Ghosez's formula", "known_error": "In our tests on ten bulk crystals with gaps over 1.5 eV in r²SCAN, a main entry was typically 16% from the measured one and 0.6 to 1.3 times it, but three or four times off against films of AlN and GaN, and other entries were rougher."}, "notes": ["r is in Voigt's notation, with x along a and z along c. Symmetry gives the entries that aren't listed, and all change sign in the inverted crystal.", "Each largest value is over all polarisations of the light and directions of the field. The field's sense, which isn't given, is the one that makes r positive, and its parts' signs follow that.", "A field E changes the refractive index n by −n³rE/2.", "Where a cation has a lone pair, as Pb, Bi and Sn can, r²SCAN can greatly overstate the polar distortion, as it did in PbTiO₃ and Sn₂P₂S₆.", "The values leave out spin–orbit coupling.", "The remaining notes are on the crystal's structure and ground state.", "In a wide-gap oxide of Ti, V, Nb, Ta, Mo or W, the gap in r²SCAN is typically 0 to 15% below the measured edge of absorption, by our tests."], "caution": "The crystal's structure or ground state is in some doubt; see the notes after the results.", "values": {"largest_r_pm_per_V": 20.3, "largest_n3r_pm_per_V": 303, "largest_n3r_over_the_permittivity_along_the_field_pm_per_V": 7.45, "of_the_largest_r": {"light_polarised": "at θ = 49° from z and φ = 30° from x", "field": "at θ = 60° from z and φ = 30° from x", "electrons_part_pm_per_V": 0.93, "ions_part_pm_per_V": 19.4, "clamped_permittivity_along_the_field": 136.0, "vibrations_that_give_most": [{"frequency_cm-1": 72, "part_pm_per_V": 9.36, "kinetic_energy": "46% on O and 42% on Pb"}, {"frequency_cm-1": 42, "part_pm_per_V": 2.95, "kinetic_energy": "83% on Pb and 14% on O"}, {"frequency_cm-1": 253, "part_pm_per_V": 2.6, "kinetic_energy": "58% on O and 39% on Zr"}]}, "of_the_largest_n3r_over_the_permittivity": {"light_polarised": "along c", "field": "along c", "refractive_index": 2.408, "r_pm_per_V": 15.9, "electrons_part_pm_per_V": 1.76, "ions_part_pm_per_V": 14.2, "clamped_permittivity_along_the_field": 29.9, "vibrations_that_give_most": [{"frequency_cm-1": 253, "part_pm_per_V": 8.59, "kinetic_energy": "58% on O and 39% on Zr"}, {"frequency_cm-1": 139, "part_pm_per_V": 2.76, "kinetic_energy": "36% on Pb, 26% on Zr, 25% on O and 12% on Ti"}]}, "r_pm_per_V": {"r33": 15.9, "r51": 12.6, "r22": -9.15, "r13": 5.54}, "electrons_parts_pm_per_V": {"r33": 1.76, "r51": 0.2, "r22": -0.67, "r13": 0.18}, "ions_parts_pm_per_V": {"r33": 14.2, "r51": 12.4, "r22": -8.48, "r13": 5.36}, "refractive_indices_for_light_polarised": {"across c": 2.503, "along c": 2.408}}, "measured": ["Measured on PbZr0.5Ti0.5O3 (alloy, P4mm): refractive index 2.54 (film, ellipsometry at 633 nm)."], "structure": {"cell": {"a": 5.735, "c": 14.245}, "sites": [["Pb", "3a", 0, 0, 0], ["Pb", "3a", 0, 0, 0.4975], ["Zr", "3a", 0, 0, 0.7296], ["Ti", "3a", 0, 0, 0.2297], ["O", "9b", 0.1667, 0.8333, 0.2936], ["O", "9b", 0.1768, 0.8232, 0.7987]], "relaxed_in": "r²SCAN", "starting_structure": "a calculated one from the Materials Project"}, "ground_state": {"method": "r²SCAN", "program": "dft", "energy_above_hull_meV_per_atom": 31, "magnetic_order": "none"}, "notes_on_the_results": {"notes": ["The electrons' response keeps r²SCAN's own gap, which is about 3.3 eV on its k-mesh, though a mesh can miss the band edges. The cell is clamped, as above its acoustic resonances, so the part that a piezoelectric strain adds is left out.", "The product n³r is largest for about the same light and field as r.", "The remaining notes are on the crystal's structure and ground state.", "Another structure of this formula, one from the Materials Project in space group P4mm, lies 10 meV per atom below the crystal."]}, "run_times": {"this_property": ["r²SCAN DFPT Raman tensors and χ⁽²⁾ with their ground state (10 atoms, 3×3×3 k-mesh, 4×4×4 k-mesh for the density and further k-points of its own for the field's response): 37 s on 16 vCPUs (AMD EPYC).", "r²SCAN DFPT Γ-point phonons, permittivity and Born charges with their ground state (10 atoms, 4×4×4 k-mesh, further k-points of its own for the field's response): 17 s on 16 vCPUs (AMD EPYC).", "r²SCAN DFPT Γ-point phonons with their ground state (10 atoms, 320 k-points): 36 s on 16 vCPUs (AMD EPYC).", "Together these used 24 vCPU-minutes."]}}